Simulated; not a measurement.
{"formula": "NdCd", "space_group": "Pm-3m", "property": "optical response and colour of a metal", "method": {"name": "r²SCAN", "program": "our DFT code", "known_error": "In our tests on 21 metals, its reflectance near 633 nm missed the measured one by 4 percentage points in the median, but by 19 to 28 in copper, TiN and AuAl₂, and in an earlier test by 38 in VN."}, "notes": ["The spectrum is that of independent particles, without local fields or spin–orbit coupling. The free electrons' damping isn't calculated, but taken as 0.1 eV. The transitions between bands are smeared by 0.1 eV, and their lifetimes, which would smooth peaks and dips, are left out.", "A reflectance is a flat surface's at normal incidence, and the colour is that of its mirror reflection in daylight. They and ε are means over polarisations. The film is free-standing and has that mean ε, and the sunlight is AM1.5G. The sphere is far smaller than the wavelength, and a value for a range is a mean over photon energy. The dip is the lowest clear local minimum from 390 to 750 nm, and its place is only rough.", "These are the figures of the magnetic order that is given, and can change much with that order. The plasma energy and colour can be far off if the moments are false. The 4f electrons of Nd are held in the core, so every transition from or to them is missing.", "The lowest plasmon is taken as the first energy at which ε₁ rises through zero with an ε₂ under 2, or under 5 if that zero is sharp. The strongest peak of energy loss can lie far higher. Over 8 eV ε₁ often grazes zero, so the plasmon can be many eV wide, and another zero could have counted. Its energy hasn't been tested against measurement.", "The remaining notes are on the crystal's structure and ground state.", "Nd is calculated as trivalent, with its 4f electrons held in the core, so their moment and levels are left out. Its PAW file is pslibrary's, regenerated with an added f projector that was set by agreement with VASP."], "caution": "The crystal's structure or ground state is in some doubt; see the notes after the results.", "structure": {"cell": {"a": 3.841}, "sites": [["Nd", "1a", 0, 0, 0], ["Cd", "1b", 0.5, 0.5, 0.5]], "relaxed_in": "r²SCAN", "starting_structure": "a calculated one from the Materials Project"}, "values": {"unscreened_plasma_energy_of_free_electrons_eV": 3.99, "lowest_plasmon_eV": 8.72, "interband_onset_eV": null, "reflectance_percent": {"450 nm": 46, "550 nm": 52, "633 nm": 54, "650 nm": 54}, "permittivity_at_633_nm": {"ε1": -1.9, "ε2": 18}, "dip_in_reflectance": {"wavelength_nm": 450, "reflectance_percent": 46}, "interband_ε2": {"0.5 eV": 26, "0.75 eV": 25, "1 eV": 28, "1.25 eV": 29, "1.5 eV": 20, "2 eV": 17, "3 eV": 12, "5 eV": 4.8}, "plasmonic_quality_−ε1/ε2_at_633_nm": 0.11, "colour_CIELAB": {"L*": 77, "a*": 0, "b*": 5, "C*": 5}, "sunlight_absorbed_by_an_opaque_piece_percent": 45, "daylight_through_a_10_nm_film_percent": 29, "absorption_of_a_small_sphere_in_water_um2_per_um3": {"400 to 700 nm": 19, "700 to 1350 nm": 5.9}, "mean_interband_ε2_from_800_to_2500_nm": 26}, "ground_state": {"method": "r²SCAN", "program": "our DFT code", "energy_above_hull_meV_per_atom": 0, "magnetic_order_without_4f_moments": "ferromagnetic"}, "notes_on_the_results": {"notes": ["The mean ε₁ first rises through zero at 0.80 eV, but with an ε₂ of 28 that is too damped to count as a plasmon. The lowest zero that is sharp, or has little loss, is the plasmon at 8.72 eV.", "Up to 8 eV, the mean ε₂ of the transitions between bands has local peaks of 30 at 1.2 eV and 6.7 at 6.1 eV. It is already over 1 at 0.3 eV, the lowest energy that is looked at, so no onset is given. A clear window, in which it stays under 1 just above the plasmon, is looked for only where the plasmon lies under 5 eV.", "Between 0.5 and 5 eV, a small sphere of it in water absorbs with its most prominent peak at 4.63 eV, where its cross-section for each volume is 112 μm² per μm³ and ε is −2.8 + 4.3i. The sphere's plasmon needs ε₁ near −3.5 and a small ε₂.", "The remaining notes are on the crystal's structure and ground state.", "An estimate puts this formula's other structure higher. It rests on a stored DFT result in VASP's r²SCAN, shifted by a fit to the scale of our DFT code's r²SCAN. Only the shift depends on a structure that a learned potential relaxed.", "DFT often gives a metal weak moments, outside its 4f shells, that the real one lacks, so this one's may not be real."]}, "run_times": {"this_property": ["Our DFT code, r²SCAN single point with independent-particle optics (2 atoms, 3,456 k-points, 22 empty bands, spin-polarised): 86 s on 4 vCPUs (AMD EPYC)."]}}